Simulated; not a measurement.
{"formula": "NaBa3IrO6", "space_group": "R-3c", "property": "effective masses", "method": {"name": "r²SCAN without spin–orbit coupling or phonons, as the bare bands' conductivity masses, averaged over each edge's carriers at 300 K", "program": "The DFT code and BoltzTraP2 26.3.1", "known_error": "We have no test on magnets or on bands as narrow as its electrons' and holes', whose masses depend strongly on the functional, and whose real carriers often hop as small polarons."}, "notes": ["A carrier's mass is the harmonic mean over directions.", "The distance to the next band is the least at one k-point, among the states within 0.1 eV of the edge.", "The masses are averaged over magnetic domains.", "Spin–orbit coupling on its heavy atoms can change the masses markedly.", "The moments are held in their order, which a real crystal may have lost at 300 K. Another order, even of nearly the same energy, can halve or double a heavy mass.", "The magnetic cell is 4 times as large as the crystal's primitive cell. That folds the bands, so the next band can be the same one, brought from another wavevector.", "The remaining notes are on the crystal's structure and ground state.", "The magnetic orders were compared without spin–orbit coupling, which is strong on Ir, and can change which is lowest.", "r²SCAN can choose the wrong magnetic order, or give one to a crystal that really has none."], "caution": "Some of these results are doubtful; see the notes after them.", "values": {"electron_mass_mₑ": 7.4, "electron_masses_by_direction_mₑ": {"in the ab plane": 8.4, "along c": 5.9}, "electron_density_of_states_mass_mₑ": 5.6, "effective_density_of_conduction_states_at_300_K_per_cm3": 3.3e+20, "distance_to_the_next_conduction_band_of_its_spin_eV": 0.0, "hole_mass_mₑ": 27, "hole_masses_by_direction_mₑ": {"in the ab plane": 24, "along c": 36}, "hole_density_of_states_mass_mₑ": 13, "effective_density_of_valence_states_at_300_K_per_cm3": 1.2e+21, "distance_to_the_next_valence_band_of_its_spin_eV": 0.0}, "structure": {"cell": {"a": 10.143, "c": 11.9}, "sites": [["Na", "6a", 0, 0, 0.25], ["Ba", "18e", 0.3562, 0, 0.25], ["Ir", "6b", 0, 0, 0], ["O", "36f", 0.0169, 0.167, 0.4008]], "relaxed_in": "r²SCAN", "starting_structure": "a measured one from the Crystallography Open Database"}, "ground_state": {"method": "r²SCAN", "program": "dft", "energy_above_hull_meV_per_atom": 0, "magnetic_order": "antiferromagnetic"}, "notes_on_the_results": {"notes": ["HSE06 puts a band edge in another valley, so the masses may differ from these.", "The gap of these bands, 0.28 eV, is well under HSE06's, 1.46, but HSE06 can overstate the gaps of such compounds, so either may be the nearer.", "The real crystal may be a metal, without these band edges.", "A check of the slopes at some points suggests that the interpolation makes the holes about 9% too heavy.", "The remaining notes are on the crystal's structure and ground state.", "In its magnetic order, a distortion strains the crystal by up to 0.8% and shifts atoms by up to 0.05 Å, which is averaged out in the structure that is given.", "The ground state's band edges weren't searched for again with spin–orbit coupling, so its gap with that may be too wide.", "Without a U, the gap in r²SCAN of a compound with moments on an open d shell can be several times too narrow.", "By the formula's charges, its Ir has four 5d electrons, and in an octahedron spin–orbit coupling usually leaves such an ion with no moment (J = 0). So the real crystal may well have no moments on Ir, and no order of them. In our tests K₂OsBr₆ and Ba₂YIrO₆ kept their moments even with the coupling, though both are really non-magnetic (Warzanowski et al., doi:10.1103/PhysRevB.108.125120, 2023; and Hammerath et al., arXiv:1707.06027, 2017)."]}, "run_times": {"this_property": ["r²SCAN single point with band energies, 9 runs (88 atoms, 32 k-points, spin-polarised): from 2.8 min (bands at 1 k-point) to 24 min (bands at 160 k-points) on 16 vCPUs, summing to 88 min.", "BoltzTraP2, band interpolation and Boltzmann transport (88 atoms, 32 bands, 213 irreducible k-points): 6 s on 4 vCPUs (AMD EPYC).", "Together these used 23 vCPU-hours."]}}